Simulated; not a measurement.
{"formula": "ScSeS", "space_group": "P-1", "property": "electronic permittivity and Born charges", "method": {"name": "HSE06 perturbation theory, with the ions held, on the structure from r²SCAN", "program": "dft", "known_error": "In our tests of HSE06 on 19 crystals without moments, the electronic permittivity was typically 2% from the measured one, and at worst 35% too low."}, "notes": ["The indices and the reflectance, at normal incidence, hold well below the gap and above the vibrations, and the polarisability is by Clausius and Mossotti's relation. A single permittivity is a mean over directions, and the single index and the reflectance follow from the mean electronic permittivity. The principal indices are listed lowest first, and the birefringence is their spread.", "Tensors have x along a and y in the plane of a and b, and a Born tensor is that of the atom at its site's listed position, with a row for each direction of the field.", "The structure's stability wasn't tested in HSE06.", "The remaining notes are on the crystal's structure and ground state.", "The gap in r²SCAN is typically 20 to 30% too narrow, by our tests."], "caution": "Some of these results are doubtful; see the notes after them.", "structure": {"cell": {"a": 3.892, "b": 5.166, "c": 6.981, "alpha": 70.28, "beta": 77.33, "gamma": 87.69}, "sites": [["Sc", "2i", 0.2078, 0.1741, 0.1787], ["Se", "2i", 0.3939, 0.7741, 0.5253], ["S", "2i", 0.2039, 0.7188, 0.0767]], "relaxed_in": "r²SCAN", "starting_structure": "a calculated one from the Alexandria database"}, "values": {"electronic_permittivity": 8.35, "refractive_index": 2.89, "principal_refractive_indices": [2.658, 2.766, 3.214], "birefringence": 0.556, "reflectance_below_the_gap": 0.236, "electronic_polarisability_Å3_per_formula_unit": 10.9, "electronic_permittivity_tensor": [[7.5, 0.13, 0.24], [0.13, 10.3, -0.23], [0.24, -0.23, 7.23]], "born_charges_e": [{"site": "Sc", "mean": 3.87, "tensor": [[4.22, -0.16, 0.29], [-0.04, 3.54, -0.11], [0.24, -0.08, 3.85]]}, {"site": "Se", "mean": -1.28, "tensor": [[-1.63, 0.2, -0.32], [0.05, -0.47, 0.05], [-0.33, 0.06, -1.74]]}, {"site": "S", "mean": -2.59, "tensor": [[-2.59, -0.04, 0.04], [-0.01, -3.08, 0.05], [0.09, 0.02, -2.11]]}]}, "ground_state": {"method": "r²SCAN", "program": "dft", "energy_above_hull_meV_per_atom": 67, "magnetic_order": "none"}, "notes_on_the_results": {"notes": ["Where the gap without exact exchange is narrow or closed, as it is here, HSE06's electronic permittivity can be far off."]}, "run_times": {"this_property": ["HSE06 single point (6 atoms, 72 k-points): 16 s on 16 vCPUs (AMD EPYC).", "HSE06 DFPT permittivity and Born charges with their ground state (6 atoms, 72 k-points, 1,344-point k-mesh for the field's response in a reduced basis, 1,536-point k-mesh for the sum of the electric susceptibility, 18-point k-mesh for the exact exchange in that response): 15 min on 32 vCPUs (AMD EPYC).", "Together these used 8.0 vCPU-hours."]}}